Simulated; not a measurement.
{"formula": "MgAgIn14", "space_group": "P4/mmm", "property": "plasma frequency and Fermi velocity", "method": {"name": "r²SCAN", "program": "The DFT code and BoltzTraP2 26.3.1", "known_error": "In our tests on 28 metals, its plasma frequencies missed the measured ones by 13% in the median and were mostly too high, most of all in the magnets Fe and FeSn, at 1.7 and 2.6 times the measured."}, "notes": ["BoltzTraP2 interpolated the bands from 6405 irreducible k-points. The sums over the Fermi surface are at 300 K, without spin–orbit coupling. The plasma frequency is Drude's, unscreened. All electrons are taken to have one mean free path λ, which isn't calculated. Correlations that make electrons heavier are left out."], "structure": {"cell": {"a": 6.581, "c": 9.258}, "sites": [["Mg", "1a", 0, 0, 0], ["Ag", "1c", 0.5, 0.5, 0], ["In", "1b", 0, 0, 0.5], ["In", "1d", 0.5, 0.5, 0.5], ["In", "2e", 0, 0.5, 0.5], ["In", "2f", 0, 0.5, 0], ["In", "8r", 0.2528, 0.2528, 0.2393]], "relaxed_in": "r²SCAN", "starting_structure": "a calculated one from the Alexandria database"}, "values": {"plasma_frequency_eV": 7.4, "rms_fermi_velocity_1e5_m_per_s": 12.1, "resistivity_times_mean_free_path_1e-16_ohm_m2": 11.5, "lowest_plasma_frequency_eV": 6.89, "highest_plasma_frequency_eV": 7.65, "resistivity_times_mean_free_path_along_best_axis_1e-16_ohm_m2": 11.0, "resistivity_times_mean_free_path_along_worst_axis_1e-16_ohm_m2": 12.7}, "ground_state": {"method": "r²SCAN", "program": "dft", "energy_above_hull_meV_per_atom": 40, "magnetic_order": "none"}, "notes_on_the_results": {"notes": ["The plasma frequency is 7.65 eV in the ab plane and 6.89 along c, with a root mean square of 7.40. On their own k-mesh, these sums have 0.36 states per eV and atom at the Fermi level.", "The resistivity times λ is 11.0 × 10⁻¹⁶ Ω m² in the ab plane and 12.7 along c, with a harmonic mean of 11.5."]}, "run_times": {"this_property": ["r²SCAN single point with band energies, 18 runs (16 atoms, 108 k-points): from 8 s (bands at 60 k-points) to 1.9 min (bands at 1,281 k-points) on 16 vCPUs (AMD EPYC), summing to 16 min.", "BoltzTraP2, band interpolation and Boltzmann transport, 6 runs (16 atoms): from 11 s (11 bands, 30 irreducible k-points) to 53 s (14 bands, 2,370 irreducible k-points) on 4 vCPUs (AMD EPYC), summing to 2.3 min.", "BoltzTraP2, band interpolation and Boltzmann transport (16 atoms, 14 bands, 6,405 irreducible k-points): 3.2 min on 32 vCPUs (Intel Xeon).", "Together these used 6.2 vCPU-hours."]}}